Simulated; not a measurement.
{"material": "amorphous SiO₂/largely crystalline HfO₂ with an oxide layer of 50% Ag and 50% Y, at 10.9×10¹⁴ cations/cm²", "family": "thinner and thicker dipole layers between amorphous silica and largely crystalline hafnia", "design": {"dopant": "Ag", "codopant": "Y", "share": 50, "cations": 12}, "added_cations_1e14_per_cm2": {"Ag": 5.44, "Y": 5.44}, "method": "Learned potentials made this structure. NEP89 quenched the two films, and PET-MAD relaxed them, and then, with every mass set to 25 u, melted the middle of the stack at 5000 K, held it at 3200 K for 4.5 ps, cooled it to 1400 K in 9 ps and then to 100 K, and relaxed it. r²SCAN at 500 eV (PAW, Γ point, dipole correction) then relaxed it for up to 12 steps, towards 0.12 eV/Å. Atoms tagged 0 stayed where the potentials put them, and those tagged 2 moved as one body. The undoped stacks' and crystalline oxides' values were calculated beforehand in the DFT code, with the same PAW files. A threshold shift is the vacuum step of a blank, which is the same stack with a layer of HfO₂, less this stack's. The blank's layer has as many cations as this one. What HSE06 adds to the blank is taken from a blank with eight. No cell was tested for whether bonds still join the silica to the hafnia.", "check_against_measurements": "At this dose the method failed its check. With La, Al and Y, mean shifts from the blank were 0.37 V off, where predicting no shift gives 0.29, though the three came out in the measured order. From the stack with no layer, which wasn't the check's zero, they were 0.20 V off. The measured values were interpolated or scaled from other doses, and the other elements and quantities are unchecked at this one. No measured shift was compared for Ag. Measured with Y alone, in other stacks: −0.14 V for 0.1 nm of its oxide, and −0.22 V for 0.7 nm (Zheng et al., IEEE Transactions on Electron Devices, 2022).", "limits": "There is no silicon channel, gate metal or fixed charge, and the layer was put at the interface by hand. The potentials have no explicit long-range electrostatics. PET-MAD's energies favour large dipoles more than r²SCAN's do, so it probably exaggerates differences between layers. The slab's free faces can set its gap. The melt's height is fixed by an assumed volume for each oxide, which the added thickness mostly repeats.", "note": "This is one small glass. Its step scatters from glass to glass by 0.6 to 1.2 V, depending on the layer, so only the mean of many is a prediction. A state's shares are as the DFT code divides it among the atoms, and another division would give other shares.", "zero_of_the_shifts": "The blank only adds HfO₂ to HfO₂, which should shift nothing, yet its vacuum step lies 0.41 ± 0.05 V from that of the stack with no layer, for an unknown cause. So the zero of these shifts is unsure by about that much, and those from the blank were mostly more negative than the measured ones.", "threshold_shift_of_all_cells_V": {"mean": -1.019, "standard_error": 0.088, "cells": 117, "mean_from_the_stack_with_no_layer": -0.579}, "r2SCAN": {"vacuum_step_hafnia_less_silica_eV": 1.314, "slab_gap_eV": 1.696, "highest_filled_state_shares": {"O": 0.96, "Si": 0.0, "Hf": 0.04, "Y": 0.0, "Ag": 0.0}, "lowest_empty_state_shares": {"O": 0.35, "Si": 0.01, "Hf": 0.03, "Y": 0.19, "Ag": 0.43}, "threshold_shift_V": -3.031, "largest_force_left_eV_per_angstrom": 0.099, "dopants": {"Ag": {"effective_coordination_number": 3.23, "oxygen_bond_angstrom": 2.304, "share_of_its_oxygens_on_Si": 0.47, "share_of_its_oxygens_on_Hf": 0.58}, "Y": {"effective_coordination_number": 5.12, "oxygen_bond_angstrom": 2.239, "share_of_its_oxygens_on_Si": 0.53, "share_of_its_oxygens_on_Hf": 0.53}}, "Si_O_Si_bridges": 40, "oxygens_on_one_Si": 15, "O_O_bonds": 0}, "structure_from_the_learned_potentials": {"cell_angstrom": [10.5, 10.5, 30.0], "elements": "O O Si O O O O O O Si Si Si Si O O Si O Si O O O Si Si O O Si O O Si O O O O Si O Si Si O O Si O O O O O O O O Si O O O Si O O O O Si Si Si Si O Si Si O O O O O Si O O Hf O O Hf O Hf Hf O O O Hf Hf O O Hf O Hf O Hf O O O Hf O Hf O O O O O Hf O O O O O O O O O O O O O O O O Hf O O Hf Hf O O O Hf O O Hf Hf O O O Hf O O Hf Hf O Hf Hf Hf Y Y Y Ag Ag O Ag Ag Ag O Y O O O O O Y O O O Y O O Ag", "tags": "110010010100100011101110111010101001111001101001011001010110000100111010212121212121211122222212111112212222111211112111111211222211222212212122111111111111111111111111", "positions_angstrom": [[10.421, 2.82, 12.313], [4.256, 8.431, 9.872], [0.344, 5.976, 6.17], [9.718, 9.804, 5.359], [2.475, 2.194, 12.867], [4.152, 6.838, 7.857], [7.251, 0.693, 5.243], [8.499, 4.147, 11.189], [0.529, 8.757, 7.477], [9.239, 8.416, 11.211], [0.458, 9.596, 8.849], [3.5, 6.407, 6.43], [6.216, 5.356, 13.18], [6.832, 5.11, 6.72], [0.654, 3.058, 7.902], [5.507, 4.121, 6.588], [6.847, 10.456, 9.69], [10.445, 7.654, 13.8], [7.765, 5.602, 9.078], [6.113, 8.684, 7.863], [1.603, 2.423, 10.302], [5.572, 2.427, 9.093], [7.91, 5.622, 10.678], [4.323, 5.068, 5.973], [10.178, 8.657, 12.514], [3.564, 1.815, 16.252], [3.065, 9.002, 12.124], [5.189, 3.599, 8.097], [0.517, 2.09, 9.175], [5.562, 2.706, 5.716], [6.583, 5.755, 11.574], [8.28, 10.356, 7.446], [7.857, 9.13, 11.618], [6.818, 10.139, 8.129], [4.544, 0.043, 5.327], [1.442, 2.899, 11.859], [1.997, 6.08, 12.293], [8.96, 6.81, 11.035], [3.005, 6.372, 13.518], [5.759, 1.071, 5.88], [3.595, 9.379, 7.477], [5.977, 6.752, 13.897], [7.067, 2.741, 9.542], [9.48, 6.137, 7.1], [2.006, 4.48, 11.976], [8.721, 3.647, 7.45], [3.735, 7.748, 5.468], [1.757, 9.227, 9.749], [0.486, 8.895, 5.843], [9.535, 2.133, 9.779], [0.483, 6.322, 12.914], [1.92, 6.02, 6.648], [4.563, 8.34, 8.281], [4.549, 1.622, 9.913], [1.916, 9.595, 5.398], [9.23, 7.016, 14.63], [0.292, 7.362, 5.274], [2.798, 8.43, 10.666], [7.043, 10.494, 11.311], [8.717, 0.44, 5.975], [3.476, 9.358, 5.849], [0.119, 4.393, 5.691], [10.071, 3.192, 6.686], [8.285, 2.598, 10.624], [9.642, 1.796, 5.973], [0.574, 0.648, 8.473], [4.565, 2.488, 15.154], [4.302, 8.653, 15.117], [5.768, 10.3, 12.247], [8.234, 5.179, 7.587], [9.73, 9.111, 9.823], [5.866, 0.78, 7.476], [6.719, 5.967, 23.23], [3.186, 5.12, 16.233], [4.97, 7.08, 22.939], [8.161, 1.131, 16.795], [6.718, 4.594, 24.702], [4.766, 4.746, 20.633], [1.472, 3.303, 24.33], [3.879, 2.672, 17.585], [3.221, 4.594, 24.701], [6.571, 0.771, 21.019], [8.47, 8.554, 24.326], [1.738, 9.91, 20.65], [1.473, 9.809, 22.744], [6.765, 10.386, 16.189], [10.117, 4.969, 19.047], [8.587, 0.7, 18.8], [3.219, 5.967, 23.228], [3.219, 9.844, 24.702], [10.22, 0.72, 23.226], [10.22, 4.597, 24.703], [3.22, 2.153, 24.757], [6.72, 7.403, 24.755], [0.147, 3.088, 16.241], [1.471, 4.558, 22.747], [2.792, 4.311, 18.171], [9.93, 5.934, 20.867], [3.639, 8.686, 20.491], [4.249, 5.612, 18.821], [3.696, 0.256, 16.501], [8.468, 4.558, 22.748], [8.47, 3.303, 24.33], [8.582, 6.34, 18.66], [10.22, 2.155, 24.754], [3.219, 7.403, 24.753], [4.97, 1.832, 22.94], [10.22, 7.406, 24.754], [9.267, 3.152, 19.758], [0.757, 4.255, 14.742], [5.236, 10.233, 18.786], [8.468, 9.808, 22.742], [7.803, 1.422, 11.643], [5.764, 3.113, 19.978], [1.433, 5.794, 18.59], [3.375, 0.572, 21.194], [8.469, 7.083, 22.939], [3.291, 6.061, 21.121], [7.043, 8.465, 20.413], [8.142, 6.87, 20.534], [1.157, 8.293, 19.721], [6.622, 5.749, 21.024], [0.022, 1.5, 19.13], [6.72, 0.718, 23.23], [1.865, 0.659, 19.021], [0.035, 0.585, 20.927], [10.219, 9.846, 24.696], [1.471, 8.553, 24.326], [4.97, 9.805, 22.745], [1.471, 1.835, 22.94], [7.476, 2.136, 19.765], [2.803, 7.222, 19.459], [4.971, 4.556, 22.745], [6.721, 2.153, 24.756], [6.72, 9.844, 24.701], [4.97, 8.551, 24.329], [2.261, 6.888, 10.913], [8.47, 1.834, 22.939], [3.22, 0.718, 23.231], [5.2, 9.266, 16.938], [1.47, 7.083, 22.938], [5.47, 9.542, 20.679], [10.219, 5.969, 23.231], [4.971, 3.302, 24.328], [4.918, 8.413, 13.144], [3.02, 3.973, 14.282], [2.747, 7.268, 15.689], [1.369, 10.157, 16.276], [5.233, 5.926, 16.768], [3.491, 7.997, 17.629], [5.394, 1.125, 13.82], [2.223, 0.086, 13.466], [6.574, 3.582, 15.833], [0.902, 3.279, 18.252], [9.562, 4.382, 13.481], [2.082, 2.292, 15.772], [9.577, 4.687, 17.006], [6.487, 7.651, 16.927], [7.448, 4.654, 14.009], [8.919, 2.484, 15.366], [4.047, 1.612, 19.492], [10.287, 1.126, 17.048], [4.947, 4.369, 13.133], [7.108, 2.49, 17.745], [8.158, 6.375, 16.417], [1.033, 8.337, 14.781], [3.178, 3.552, 20.002], [4.667, 2.863, 11.658]]}, "structure_after_r2SCAN": {"cell_angstrom": [10.5, 10.5, 30.0], "elements": "O O Si O O O O O O Si Si Si Si O O Si O Si O O O Si Si O O Si O O Si O O O O Si O Si Si O O Si O O O O O O O O Si O O O Si O O O O Si Si Si Si O Si Si O O O O O Si O O Hf O O Hf O Hf Hf O O O Hf Hf O O Hf O Hf O Hf O O O Hf O Hf O O O O O Hf O O O O O O O O O O O O O O O O Hf O O Hf Hf O O O Hf O O Hf Hf O O O Hf O O Hf Hf O Hf Hf Hf Y Y Y Ag Ag O Ag Ag Ag O Y O O O O O Y O O O Y O O Ag", "tags": "110010010100100011101110111010101001111001101001011001010110000100111010212121212121211122222212111112212222111211112111111211222211222212212122111111111111111111111111", "positions_angstrom": [[10.436, 2.924, 12.3], [4.283, 8.47, 9.866], [0.344, 5.976, 6.17], [9.718, 9.804, 5.359], [2.522, 2.272, 12.869], [4.152, 6.838, 7.857], [7.251, 0.693, 5.243], [8.49, 4.191, 11.144], [0.529, 8.757, 7.477], [9.252, 8.43, 11.21], [0.458, 9.596, 8.849], [3.5, 6.407, 6.43], [6.151, 5.296, 13.001], [6.832, 5.11, 6.72], [0.654, 3.058, 7.902], [5.507, 4.121, 6.588], [6.886, 10.455, 9.687], [10.459, 7.56, 13.73], [7.761, 5.629, 9.049], [6.113, 8.684, 7.863], [1.597, 2.409, 10.319], [5.54, 2.48, 9.163], [7.934, 5.666, 10.646], [4.323, 5.068, 5.973], [10.182, 8.65, 12.512], [3.871, 2.141, 16.201], [3.134, 9.108, 12.113], [5.189, 3.599, 8.097], [0.523, 2.088, 9.182], [5.562, 2.706, 5.716], [6.592, 5.901, 11.483], [8.28, 10.356, 7.446], [7.853, 9.127, 11.62], [6.818, 10.139, 8.129], [4.544, 0.043, 5.327], [1.464, 2.958, 11.871], [2.02, 6.115, 12.199], [8.995, 6.842, 10.958], [3.027, 6.462, 13.415], [5.759, 1.071, 5.88], [3.595, 9.379, 7.477], [5.858, 6.61, 13.865], [7.052, 2.741, 9.568], [9.48, 6.137, 7.1], [2.072, 4.524, 11.85], [8.721, 3.647, 7.45], [3.735, 7.748, 5.468], [1.775, 9.274, 9.733], [0.486, 8.895, 5.843], [9.528, 2.17, 9.741], [0.497, 6.305, 12.769], [1.92, 6.02, 6.648], [4.563, 8.34, 8.281], [4.5, 1.507, 9.774], [1.916, 9.595, 5.398], [9.188, 6.855, 14.438], [0.292, 7.362, 5.274], [2.824, 8.517, 10.675], [7.09, 10.522, 11.303], [8.717, 0.44, 5.975], [3.476, 9.358, 5.849], [0.119, 4.393, 5.691], [10.071, 3.192, 6.686], [8.306, 2.636, 10.625], [9.642, 1.796, 5.973], [0.574, 0.648, 8.473], [4.807, 2.825, 15.047], [4.499, 8.86, 14.942], [5.81, 10.388, 12.24], [8.234, 5.179, 7.587], [9.731, 9.14, 9.821], [5.866, 0.78, 7.476], [7.102, 6.368, 23.13], [3.377, 5.379, 16.137], [5.354, 7.481, 22.839], [8.489, 1.419, 16.815], [7.101, 4.995, 24.602], [5.204, 5.261, 20.521], [1.855, 3.704, 24.23], [4.252, 2.938, 17.557], [3.604, 4.995, 24.6], [6.798, 1.196, 20.837], [8.854, 8.954, 24.226], [2.137, 10.299, 20.573], [1.856, 10.21, 22.643], [7.103, 10.678, 16.166], [10.496, 5.361, 19.064], [8.946, 1.074, 18.814], [3.602, 6.368, 23.127], [3.603, 10.245, 24.602], [10.604, 1.121, 23.126], [10.603, 4.998, 24.602], [3.604, 2.554, 24.656], [7.104, 7.804, 24.654], [0.448, 3.412, 16.265], [1.855, 4.959, 22.646], [3.175, 4.638, 18.115], [10.353, 6.358, 20.84], [3.953, 9.035, 20.401], [4.603, 6.028, 18.669], [4.045, 0.56, 16.249], [8.852, 4.959, 22.647], [8.854, 3.704, 24.229], [9.044, 6.836, 18.68], [10.604, 2.556, 24.654], [3.603, 7.804, 24.652], [5.354, 2.233, 22.839], [10.604, 7.807, 24.654], [9.68, 3.546, 19.757], [0.913, 4.433, 14.651], [5.48, 10.513, 18.644], [8.852, 10.209, 22.642], [7.874, 1.432, 11.634], [6.272, 3.654, 19.932], [1.802, 6.137, 18.544], [3.793, 0.93, 21.076], [8.853, 7.484, 22.838], [3.659, 6.464, 21.006], [7.395, 8.917, 20.29], [8.58, 7.399, 20.553], [1.49, 8.735, 19.553], [7.042, 6.26, 20.929], [0.395, 1.885, 19.104], [7.103, 1.118, 23.129], [2.242, 1.078, 18.972], [0.408, 0.955, 20.868], [10.603, 10.247, 24.595], [1.855, 8.954, 24.226], [5.353, 10.206, 22.645], [1.855, 2.236, 22.839], [7.897, 2.556, 19.762], [3.114, 7.584, 19.348], [5.354, 4.957, 22.644], [7.104, 2.554, 24.655], [7.104, 10.245, 24.601], [5.354, 8.952, 24.228], [2.296, 6.971, 10.852], [8.853, 2.235, 22.838], [3.603, 1.119, 23.13], [5.479, 9.574, 16.823], [1.853, 7.484, 22.837], [5.769, 9.904, 20.58], [10.602, 6.37, 23.13], [5.354, 3.703, 24.228], [5.032, 8.397, 12.993], [3.132, 4.164, 14.202], [2.885, 7.481, 15.58], [1.95, 10.19, 17.111], [5.528, 6.164, 16.399], [3.665, 8.383, 17.47], [5.563, 1.356, 13.745], [2.81, 0.21, 13.856], [6.856, 3.798, 15.823], [1.275, 3.658, 18.238], [9.529, 4.39, 13.581], [2.368, 2.613, 15.81], [9.87, 5.031, 17.042], [6.714, 7.936, 16.821], [7.336, 4.445, 13.7], [9.187, 2.82, 15.374], [4.651, 2.082, 19.539], [10.614, 1.462, 17.038], [4.846, 4.403, 12.74], [7.44, 2.803, 17.748], [8.525, 6.79, 16.565], [0.964, 8.165, 14.819], [3.661, 3.955, 19.944], [4.489, 2.759, 11.483]]}, "run_times": ["melt and quench of 2 cells with the learned potential PET-MAD, 64 runs (168 atoms): 2,908 to 5,626 s each on 4 vCPUs (AMD EPYC, Intel Xeon).", "r²SCAN relaxation, 120 runs (168 atoms): 112 to 866 s each on 16 vCPUs (AMD EPYC, Intel Xeon).", "HSE06 single point, 4 runs (168 atoms): 666 to 1,757 s each on 16 vCPUs (AMD EPYC, Intel Xeon)."]}